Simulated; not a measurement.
{"material": "amorphous SiO₂/largely crystalline HfO₂ with an oxide layer of 75% Y and 25% Rb", "family": "dipole layers between amorphous silica and largely crystalline hafnia", "design": {"dopant": "Y", "codopant": "Rb", "share": 25}, "added_cations_1e14_per_cm2": {"Rb": 1.81, "Y": 5.44}, "method": "Learned potentials made this structure. NEP89 quenched the two films, and PET-MAD relaxed them, and then, with every mass set to 25 u, melted the middle of the stack at 5000 K, held it at 3200 K for 4.5 ps, cooled it to 1400 K in 9 ps and then to 100 K, and relaxed it. r²SCAN at 500 eV (PAW, Γ point, dipole correction) then relaxed it for up to 12 steps, towards 0.12 eV/Å. Atoms tagged 0 stayed where the potentials put them, and those tagged 2 moved as one body. The undoped stacks' and crystalline oxides' values were calculated beforehand in the DFT code, with the same PAW files. A threshold shift is the vacuum step of a blank, which is the same stack with a layer of HfO₂, less this stack's.", "check_against_measurements": "This method missed its check: for six elements, differences between mean shifts were 0.32 V off, where 0.25 was allowed and predicting no change gives 0.44. That supports a large change's direction, and not its size. The other quantities are unchecked. No measured shift was compared for Rb. Measured with Y alone, in other stacks: −0.14 V for 0.1 nm of its oxide, and −0.22 V for 0.7 nm (Zheng et al., IEEE Transactions on Electron Devices, 2022).", "limits": "There is no silicon channel, gate metal or fixed charge, and the layer was put at the interface by hand. The potentials have no explicit long-range electrostatics. PET-MAD's energies favour large dipoles more than r²SCAN's do, so it probably exaggerates differences between layers. The slab's free faces can set its gap. The melt's height is fixed by an assumed volume for each oxide, which the added thickness mostly repeats.", "note": "This is one small glass. Its step scatters from glass to glass by 0.6 to 1.2 V, depending on the layer, so only the mean of many is a prediction. A state's shares are as the DFT code divides it among the atoms, and another division would give other shares.", "zero_of_the_shifts": "The blank only adds HfO₂ to HfO₂, which should shift nothing, yet its vacuum step lies 0.26 ± 0.05 V from that of the stack with no layer, for an unknown cause. So the zero of these shifts is unsure by about that much, and those from the blank were mostly more negative than the measured ones.", "threshold_shift_of_all_cells_V": {"mean": -1.014, "standard_error": 0.09, "cells": 125, "mean_from_the_stack_with_no_layer": -0.749}, "r2SCAN": {"vacuum_step_hafnia_less_silica_eV": -0.216, "slab_gap_eV": 3.91, "highest_filled_state_shares": {"O": 0.91, "Si": 0.0, "Hf": 0.02, "Y": 0.04, "Rb": 0.03}, "lowest_empty_state_shares": {"O": 0.67, "Si": 0.2, "Hf": 0.03, "Y": 0.07, "Rb": 0.02}, "threshold_shift_V": -0.58, "largest_force_left_eV_per_angstrom": 0.06, "dopants": {"Rb": {"effective_coordination_number": 6.78, "oxygen_bond_angstrom": 2.952, "share_of_its_oxygens_on_Si": 0.86, "share_of_its_oxygens_on_Hf": 0.07}, "Y": {"effective_coordination_number": 4.8, "oxygen_bond_angstrom": 2.25, "share_of_its_oxygens_on_Si": 0.23, "share_of_its_oxygens_on_Hf": 0.73}}, "Si_O_Si_bridges": 47, "oxygens_on_one_Si": 3, "O_O_bonds": 0}, "structure_from_the_learned_potentials": {"cell_angstrom": [10.5, 10.5, 29.0], "elements": "O Si O O Si O O O Si O O O Si Si O O Si O O Si Si Si O O O O O O O Si Si O O Si O Si Si O Si O O O O O O O Si O O Si O Si O Si O Si O O O Si O O O Si O O Si Si O O O O O O Hf O O Hf O Hf O Hf O O Hf O O O O O O Hf O O Hf Hf O O Hf O Hf O O O O O O Hf Hf Hf O Hf O Hf Hf O Hf O O O O Hf O O O Hf Hf O O Hf O O O Hf O O Hf O O O Hf O O O Y O O O Rb Y Y Rb O O O O Y O O Y O Y", "tags": "111010011110011110000000011011011100110100001000111110100110100100001011222122221211212122112121111122112111112221121122112212211222121112221221111111111111111111", "positions_angstrom": [[0.287, 8.373, 12.68], [9.569, 8.018, 11.624], [5.969, 6.178, 8.966], [5.727, 4.44, 7.183], [2.973, 8.177, 10.869], [9.86, 3.636, 5.784], [4.069, 10.345, 7.522], [7.287, 7.944, 10.29], [0.551, 1.919, 11.799], [6.852, 3.907, 9.577], [3.429, 6.09, 16.435], [3.89, 1.062, 5.18], [5.192, 7.603, 5.968], [6.066, 1.09, 10.84], [0.891, 5.159, 10.061], [3.232, 5.732, 9.004], [1.66, 6.215, 9.138], [2.062, 2.992, 5.532], [9.553, 6.292, 5.942], [6.739, 4.906, 8.341], [4.602, 10.347, 5.977], [10.162, 10.208, 6.41], [0.714, 2.523, 7.72], [4.682, 3.587, 5.096], [3.867, 2.398, 7.438], [8.283, 8.515, 12.551], [2.124, 1.501, 12.137], [0.279, 1.008, 5.612], [8.878, 2.298, 9.007], [8.406, 8.568, 9.246], [3.622, 2.554, 5.819], [1.738, 7.674, 9.915], [4.674, 1.364, 11.664], [6.794, 8.624, 11.736], [6.201, 0.14, 6.144], [4.479, 6.776, 8.811], [1.386, 7.202, 13.163], [0.453, 1.483, 10.207], [4.22, 1.172, 8.464], [3.091, 1.215, 9.617], [7.399, 4.626, 5.208], [4.439, 8.884, 5.27], [8.222, 4.952, 7.655], [5.248, 6.187, 5.173], [5.649, 1.188, 9.253], [1.017, 6.368, 7.649], [5.783, 4.693, 5.591], [9.318, 7.638, 8.277], [9.53, 6.454, 11.302], [10.477, 4.972, 11.44], [3.021, 9.719, 11.268], [3.2, 0.811, 11.187], [9.98, 1.159, 12.684], [8.778, 4.847, 6.108], [6.604, 10.171, 11.322], [7.301, 9.563, 6.647], [8.658, 9.953, 5.868], [0.65, 3.522, 11.983], [0.824, 5.748, 12.766], [10.303, 7.266, 7.033], [7.271, 2.109, 11.196], [10.142, 0.188, 7.964], [4.367, 7.405, 7.338], [8.118, 3.097, 10.199], [7.586, 9.566, 8.25], [0.325, 8.695, 6.379], [10.347, 1.604, 8.731], [0.586, 2.57, 6.104], [1.687, 2.594, 17.881], [6.732, 8.081, 6.245], [9.542, 9.036, 10.347], [4.318, 7.844, 10.026], [8.769, 9.435, 21.89], [5.269, 6.712, 22.089], [1.77, 8.186, 23.475], [7.732, 8.27, 18.497], [3.511, 1.79, 23.899], [0.016, 0.35, 22.369], [5.262, 4.182, 21.893], [0.016, 5.598, 22.376], [5.319, 0.506, 18.058], [5.272, 8.185, 23.48], [1.73, 5.243, 18.285], [10.208, 7.643, 16.905], [7.017, 0.348, 22.376], [6.979, 2.85, 19.374], [7.015, 1.788, 23.904], [4.738, 8.009, 19.045], [0.019, 9.481, 23.842], [1.767, 6.711, 22.087], [9.162, 2.863, 17.92], [1.449, 8.854, 16.321], [1.766, 1.462, 22.083], [5.187, 5.059, 18.174], [8.763, 2.934, 23.48], [0.169, 6.634, 18.583], [0.112, 2.855, 20.026], [4.774, 5.524, 14.114], [5.388, 3.993, 19.819], [7.967, 9.365, 15.468], [1.764, 2.934, 23.476], [7.022, 9.481, 23.852], [2.794, 7.385, 12.292], [8.957, 0.28, 18.185], [3.519, 7.042, 23.899], [5.861, 7.336, 16.168], [3.417, 10.391, 20.186], [7.764, 7.749, 16.522], [1.648, 9.359, 19.756], [1.953, 3.833, 19.775], [0.016, 1.787, 23.9], [3.517, 5.598, 22.374], [8.768, 6.712, 22.088], [3.708, 6.475, 18.384], [5.244, 9.753, 19.634], [8.766, 1.465, 22.087], [8.762, 4.123, 19.74], [10.394, 8.171, 19.853], [3.521, 9.484, 23.85], [0.02, 7.039, 23.903], [3.484, 5.434, 20.221], [8.74, 9.444, 19.671], [5.274, 9.432, 21.894], [5.267, 1.461, 22.09], [7.053, 10.465, 20.261], [8.77, 8.185, 23.477], [7.016, 5.597, 22.377], [10.432, 5.403, 20.278], [3.868, 2.982, 16.112], [3.516, 0.348, 22.373], [7.007, 4.23, 23.854], [1.773, 9.433, 21.889], [1.46, 10.412, 18.019], [5.263, 2.936, 23.478], [7.084, 5.225, 20.321], [0.09, 0.182, 20.222], [8.894, 4.33, 16.37], [8.758, 4.184, 21.896], [7.021, 7.038, 23.904], [1.764, 4.183, 21.893], [0.086, 1.507, 18.541], [0.009, 4.23, 23.85], [3.512, 4.233, 23.851], [2.014, 7.834, 18.421], [9.417, 10.063, 14.031], [7.961, 5.894, 15.586], [9.034, 5.412, 18.13], [0.472, 10.177, 15.377], [3.412, 4.259, 12.071], [4.373, 7.554, 14.629], [2.103, 4.254, 16.282], [7.155, 5.468, 12.741], [0.104, 4.1, 15.54], [3.685, 2.863, 19.698], [3.275, 9.588, 16.066], [1.826, 7.526, 14.665], [5.495, 4.8, 15.959], [9.027, 4.12, 11.032], [5.692, 8.016, 12.677], [7.249, 1.576, 17.634], [7.208, 3.189, 16.098], [3.395, 1.101, 17.159]]}, "structure_after_r2SCAN": {"cell_angstrom": [10.5, 10.5, 29.0], "elements": "O Si O O Si O O O Si O O O Si Si O O Si O O Si Si Si O O O O O O O Si Si O O Si O Si Si O Si O O O O O O O Si O O Si O Si O Si O Si O O O Si O O O Si O O Si Si O O O O O O Hf O O Hf O Hf O Hf O O Hf O O O O O O Hf O O Hf Hf O O Hf O Hf O O O O O O Hf Hf Hf O Hf O Hf Hf O Hf O O O O Hf O O O Hf Hf O O Hf O O O Hf O O Hf O O O Hf O O O Y O O O Rb Y Y Rb O O O O Y O O Y O Y", "tags": "111010011110011110000000011011011100110100001000111110100110100100001011222122221211212122112121111122112111112221121122112212211222121112221221111111111111111111", "positions_angstrom": [[0.39, 8.298, 12.618], [9.652, 7.993, 11.564], [5.967, 6.173, 8.967], [5.727, 4.44, 7.183], [2.992, 8.169, 10.817], [9.86, 3.636, 5.784], [4.069, 10.345, 7.522], [7.331, 7.912, 10.264], [0.579, 1.876, 11.786], [6.854, 3.897, 9.566], [3.697, 5.719, 16.17], [3.89, 1.062, 5.18], [5.192, 7.603, 5.968], [6.091, 1.052, 10.822], [0.939, 5.111, 10.001], [3.249, 5.726, 8.995], [1.678, 6.21, 9.118], [2.062, 2.992, 5.532], [9.553, 6.292, 5.942], [6.739, 4.906, 8.341], [4.602, 10.347, 5.977], [10.162, 10.208, 6.41], [0.714, 2.523, 7.72], [4.682, 3.587, 5.096], [3.867, 2.398, 7.438], [8.372, 8.484, 12.499], [2.152, 1.478, 12.14], [0.279, 1.008, 5.612], [8.872, 2.281, 8.978], [8.428, 8.579, 9.24], [3.622, 2.554, 5.819], [1.751, 7.683, 9.86], [4.705, 1.297, 11.66], [6.871, 8.594, 11.715], [6.201, 0.14, 6.144], [4.479, 6.776, 8.811], [1.48, 7.098, 13.067], [0.46, 1.437, 10.196], [4.22, 1.172, 8.464], [3.103, 1.211, 9.624], [7.399, 4.626, 5.208], [4.439, 8.884, 5.27], [8.222, 4.952, 7.655], [5.248, 6.187, 5.173], [5.657, 1.183, 9.238], [1.017, 6.368, 7.649], [5.783, 4.693, 5.591], [9.318, 7.638, 8.277], [9.611, 6.444, 11.193], [10.518, 4.93, 11.371], [3.0, 9.694, 11.258], [3.221, 0.78, 11.19], [10.024, 1.113, 12.684], [8.778, 4.847, 6.108], [6.642, 10.13, 11.277], [7.301, 9.563, 6.647], [8.658, 9.953, 5.868], [0.669, 3.475, 11.91], [0.859, 5.68, 12.679], [10.303, 7.266, 7.033], [7.285, 2.086, 11.171], [10.142, 0.188, 7.964], [4.367, 7.405, 7.338], [8.121, 3.078, 10.176], [7.586, 9.566, 8.25], [0.325, 8.695, 6.379], [10.347, 1.604, 8.731], [0.586, 2.57, 6.104], [1.994, 2.255, 17.617], [6.732, 8.081, 6.245], [9.583, 9.049, 10.317], [4.344, 7.884, 9.98], [9.113, 9.072, 21.619], [5.614, 6.349, 21.818], [2.114, 7.824, 23.204], [7.979, 7.934, 18.311], [3.855, 1.428, 23.628], [0.36, -0.013, 22.098], [5.607, 3.82, 21.622], [0.36, 5.236, 22.105], [5.646, 0.128, 17.793], [5.616, 7.823, 23.209], [2.044, 4.898, 18.017], [10.463, 7.373, 16.704], [7.361, -0.015, 22.105], [7.291, 2.508, 19.1], [7.359, 1.425, 23.633], [5.008, 7.649, 18.82], [0.364, 9.119, 23.571], [2.111, 6.349, 21.816], [9.469, 2.518, 17.662], [1.676, 8.625, 16.178], [2.11, 1.1, 21.812], [5.505, 4.713, 17.884], [9.108, 2.572, 23.209], [0.485, 6.288, 18.328], [0.438, 2.503, 19.772], [4.988, 5.258, 13.88], [5.719, 3.66, 19.542], [8.193, 9.127, 15.408], [2.108, 2.571, 23.205], [7.367, 9.119, 23.581], [2.861, 7.281, 12.169], [9.298, -0.078, 17.932], [3.863, 6.679, 23.628], [6.119, 7.025, 16.004], [3.762, 10.036, 19.912], [8.016, 7.424, 16.348], [1.985, 9.009, 19.517], [2.278, 3.488, 19.505], [0.36, 1.424, 23.629], [3.861, 5.236, 22.103], [9.112, 6.35, 21.817], [4.02, 6.115, 18.115], [5.589, 9.38, 19.38], [9.11, 1.102, 21.816], [9.079, 3.775, 19.471], [10.724, 7.826, 19.594], [3.866, 9.122, 23.58], [0.365, 6.677, 23.632], [3.813, 5.075, 19.943], [9.07, 9.096, 19.425], [5.619, 9.07, 21.623], [5.611, 1.098, 21.819], [7.393, 10.135, 19.99], [9.114, 7.823, 23.206], [7.36, 5.235, 22.106], [10.772, 5.051, 20.001], [4.173, 2.648, 15.867], [3.86, -0.014, 22.102], [7.351, 3.868, 23.583], [2.117, 9.07, 21.618], [1.799, 10.094, 17.806], [5.608, 2.573, 23.208], [7.423, 4.879, 20.039], [0.431, -0.168, 19.962], [9.152, 3.988, 16.115], [9.102, 3.822, 21.625], [7.365, 6.675, 23.634], [2.108, 3.82, 21.622], [0.398, 1.172, 18.292], [0.353, 3.867, 23.579], [3.856, 3.87, 23.58], [2.319, 7.494, 18.153], [9.592, 9.962, 14.021], [8.253, 5.589, 15.364], [9.346, 5.076, 17.866], [0.713, 10.014, 15.278], [3.518, 4.206, 11.829], [4.564, 7.285, 14.558], [2.367, 3.879, 16.024], [7.32, 5.481, 12.637], [0.368, 3.76, 15.295], [4.018, 2.522, 19.367], [3.546, 9.24, 15.847], [1.985, 7.312, 14.553], [5.723, 4.394, 15.676], [9.06, 4.104, 10.965], [5.783, 7.952, 12.64], [7.565, 1.186, 17.384], [7.484, 2.827, 15.857], [3.728, 0.775, 16.951]]}, "run_times": ["melt and quench of 2 cells with the learned potential PET-MAD, 64 runs (162 atoms): 2,376 to 4,956 s each on 4 vCPUs (AMD EPYC, Intel Xeon).", "r²SCAN relaxation, 126 runs (162 atoms): 130 to 880 s each on 16 vCPUs (AMD EPYC, Intel Xeon).", "HSE06 single point, 4 runs (162 atoms): 788 to 1,684 s each on 16 vCPUs (Intel Xeon)."]}